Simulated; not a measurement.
{"formula": "Mg4ZnO5", "space_group": "C2/m", "property": "point defect", "of": {"defect": "interstitial Zn"}, "method": {"name": "HSE06 supercell at one k-point, with the atoms held where r²SCAN left them after a search in PBEsol, and corrected for its size", "program": "VASP 6.6.1, with our DFT code for the band gap and the permittivities, and pydefect 0.10.1 for the correction", "known_error": "This sort of defect wasn't checked systematically, but donors' levels deeper than 0.1 eV were 0.3 eV from measured ones on average, and anion vacancies' 0.5 eV."}, "notes": ["Charges from +2 to 0 were calculated, in a supercell of 100 atoms whose images lie 9.9 Å apart. There, at one mean-value k-point, away from Γ, VASP relaxed seven defect structures with PBEsol, and then, with r²SCAN, the best at each charge that the defect held. A relaxation stops, often at its first step in the second functional, once it is predicted to gain under 4 meV more in the first or 8 meV in the second, and that gain is counted. One that runs out of steps may have up to 50 meV left. The size correction (after Kumagai and Oba) uses a static permittivity of 11.5 to 12.3 by axis.", "Each charge's spin was chosen at a k-point that splits degenerate levels, and in PBEsol unless another came close there, so a higher one may be the true one. Only its likeliest places were calculated, so a lower one may have been missed. Only the nearest neighbours are listed, so longer bonds may be left out.", "The remaining notes are on the crystal's structure and ground state.", "The gap in r²SCAN is typically 20 to 30% too narrow, by our tests."], "caution": "Some of these results are doubtful; see the notes after them.", "structure": {"cell": {"a": 9.89, "b": 2.984, "c": 7.304, "beta": 119.53}, "sites": [["Mg", "4i", 0.2017, 0, 0.7996], ["Mg", "4i", 0.4016, 0, 0.602], ["Zn", "2a", 0, 0, 0], ["O", "2c", 0, 0, 0.5], ["O", "4i", 0.2013, 0, 0.303], ["O", "4i", 0.3974, 0, 0.1022]], "relaxed_in": "r²SCAN", "starting_structure": "a calculated one from the Alexandria database"}, "values": {"host_band_gap_eV": 5.4, "stable_charges": [2, 1, 0], "further_charges_may_be_stable": true, "transition_levels": [{"charges": "+2/+1", "above_valence_band_eV": 3.83, "below_conduction_band_eV": 1.57}, {"charges": "+1/0", "above_valence_band_eV": 4.3, "below_conduction_band_eV": 1.1}]}, "ground_state": {"method": "r²SCAN", "program": "our DFT code", "energy_above_hull_meV_per_atom": 18, "magnetic_order": "none"}, "notes_on_the_results": {"notes": ["VASP then ran HSE06 on three of the defect's structures and on the perfect cell, with the atoms held. Those are the states that were stable in r²SCAN or might become so, and the hybrid hasn't tested any other charge. The valence-band top is the perfect cell's highest level, moved by r²SCAN's step from its k-point to the true top, and the gap of 5.4 eV is HSE06's by our DFT code.", "As the Fermi level rises through the gap, the defect's charge goes from +2 to +1, then 0. (+2/+1) lies 3.83 eV above the valence-band top and 1.57 eV below the conduction-band bottom. (+1/0) lies 4.30 eV above the valence-band top and 1.10 eV below the conduction-band bottom. No negative state was found to be stable in the gap.", "Counting from the valence-band top, the study from r²SCAN's energies, in the same gap, has (+2/+1) at 3.84 eV; (+1/0) at 4.33 eV.", "At a charge of +2, it has 4 O at 1.85 to 2.09 Å and 1 Zn at 2.23 Å, and one Zn atom has moved 0.8 Å away from it. At a charge of +1, with one unpaired electron and 50% of the atoms' spin on two Zn, it has 3 O at 1.90 Å and 1 Zn at 2.11 Å, and one Zn atom has moved 1.0 Å away from it. At a charge of 0, it has 3 O at 1.95 Å and 1 Zn at 2.02 Å, and one Zn atom has moved 1.0 Å away from it.", "At a charge of 0, HSE06 leaves a force of 0.8 eV/Å, net of any in the perfect cell, on an atom, so that state might gain up to some tenths of an eV by relaxing.", "No run was made at a negative charge, since the search stops where PBEsol shows no level of the defect's own for more electrons, so such a state isn't ruled out.", "HSE06 often makes so wide a gap too narrow, by a few tenths of an eV or, in the widest, by over 2 eV, so levels may lie further from one edge or both than is given, and one just inside the true gap may be missed."]}, "run_times": {"this_property": ["Our DFT code, r²SCAN single point (10 atoms, 108 k-points): 5 s on 4 vCPUs (Intel Xeon 6975P-C).", "Our DFT code, HSE06 single point with band energies (10 atoms, 81 k-points, bands at 4 k-points): 25 s on 16 vCPUs (AMD EPYC).", "Our DFT code, r²SCAN single point with band energies (10 atoms, 225 k-points, bands at 4 k-points): 6 s on 4 vCPUs (AMD EPYC 9R45).", "Our DFT code, r²SCAN DFPT Γ-point phonons, permittivity and Born charges with their ground state (10 atoms, 108 k-points, further k-points of its own for the field's response): 68 s on 4 vCPUs (Intel Xeon Platinum 8488C).", "pydefect, finite-size charge corrections, 9 runs: 2 to 3 s each on 4 vCPUs (AMD EPYC), summing to 20 s.", "Its runs, timed or not, include those on the perfect crystal, and the semilocal search for the defect's structures."]}}